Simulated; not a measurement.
{"series": "Guests in Al, on the host's site", "what_changes": "the guest", "about": "These values are gathered from the members' own records, and the series may have further members that aren't given here. A pair of members is compared in the methods that have both. The methods disagree on it if two put it in opposite orders, each by more than any stated margin, and it's otherwise too close to tell if one is within that margin. Signs are counted likewise. A percentage is null where the mean size is within the margin. Agreement between methods doesn't show that they're right.", "quantities": [{"quantity": "the solution energy from the guest's element, with the replaced atom going to its own pure element, in eV", "methods_and_checks": ["Calculated in the DFT code at 0 K, at r²SCAN's structures, which began from a learned potential's search. The other methods are single points. These solution energies haven't been checked against measurements."], "members": [{"member": "Li", "r²SCAN": -0.25, "PBEsol": -0.35, "RPBE": -0.37, "optB86b-vdW": -0.45}, {"member": "Be", "r²SCAN": 0.67, "PBEsol": 0.67, "RPBE": 0.64, "optB86b-vdW": 0.64}, {"member": "Na", "r²SCAN": 1.11, "PBEsol": 0.98, "RPBE": 1.01, "optB86b-vdW": 0.82}, {"member": "Si", "r²SCAN": 0.6, "PBEsol": 0.35, "RPBE": 0.51, "optB86b-vdW": 0.51}, {"member": "K", "r²SCAN": 3.31, "PBEsol": 2.81, "RPBE": 3.13, "optB86b-vdW": 2.61}, {"member": "Ca", "r²SCAN": 0.64, "PBEsol": 0.31, "RPBE": 0.51, "optB86b-vdW": 0.18}, {"member": "Ti", "r²SCAN": -1.14, "PBEsol": -1.03, "RPBE": -0.97, "optB86b-vdW": -1.01}, {"member": "Fe", "r²SCAN": -0.19, "PBEsol": -0.26, "RPBE": -0.29, "optB86b-vdW": -0.25}, {"member": "Co", "r²SCAN": -0.46, "PBEsol": -0.62, "RPBE": -0.64, "optB86b-vdW": -0.63}, {"member": "Ni", "r²SCAN": -0.79, "PBEsol": -0.81, "RPBE": -0.88, "optB86b-vdW": -0.85}, {"member": "Cu", "r²SCAN": -0.12, "PBEsol": -0.15, "RPBE": -0.22, "optB86b-vdW": -0.18}, {"member": "Ga", "r²SCAN": 0.21, "PBEsol": 0.07, "RPBE": 0.15, "optB86b-vdW": 0.13}, {"member": "Y", "r²SCAN": -0.23, "PBEsol": -0.45, "RPBE": -0.31, "optB86b-vdW": -0.48}, {"member": "Mo", "r²SCAN": -0.89, "PBEsol": -0.7, "RPBE": -0.69, "optB86b-vdW": -0.66}, {"member": "Ru", "r²SCAN": -1.75, "PBEsol": -1.49, "RPBE": -1.54, "optB86b-vdW": -1.47}, {"member": "Rh", "r²SCAN": -2.14, "PBEsol": -1.97, "RPBE": -2.0, "optB86b-vdW": -1.95}, {"member": "Ag", "r²SCAN": 0.21, "PBEsol": -0.04, "RPBE": 0.05, "optB86b-vdW": 0.01}, {"member": "Cd", "r²SCAN": 0.75, "PBEsol": 0.51, "RPBE": 0.64, "optB86b-vdW": 0.55}, {"member": "Sb", "r²SCAN": 1.35, "PBEsol": 1.0, "RPBE": 1.16, "optB86b-vdW": 1.14}, {"member": "La", "r²SCAN": 0.92, "PBEsol": 0.57, "RPBE": 0.68, "optB86b-vdW": 0.58}, {"member": "Hf", "r²SCAN": -0.9, "PBEsol": -0.86, "RPBE": -0.77, "optB86b-vdW": -0.82}, {"member": "W", "r²SCAN": -0.35, "PBEsol": -0.18, "RPBE": -0.15, "optB86b-vdW": -0.14}, {"member": "Os", "r²SCAN": -1.32, "PBEsol": -1.01, "RPBE": -1.04, "optB86b-vdW": -1.01}, {"member": "Ir", "r²SCAN": -2.06, "PBEsol": -1.79, "RPBE": -1.82, "optB86b-vdW": -1.78}, {"member": "Bi", "r²SCAN": 2.17, "PBEsol": 1.65, "RPBE": 1.83, "optB86b-vdW": 1.76}], "agreement": {"margin": 0.05, "all methods": {"on_each_member's_sign": {"agree": 24, "disagree": 0, "too_close_to_tell": 1}, "on_each_pair's_order": {"agree": 280, "disagree": 9, "too_close_to_tell": 11}}, "PBEsol against r²SCAN": {"on_each_member's_sign": {"agree": 24, "disagree": 0, "too_close_to_tell": 1}, "on_each_pair's_order": {"agree": 284, "disagree": 6, "too_close_to_tell": 10}, "mean_difference": -0.0856, "mean_absolute_difference_as_percent_of_the_mean_size": 21.1, "mean_absolute_difference_in_changes_between_members_as_percent_of_their_mean_size": 19.2}, "RPBE against r²SCAN": {"on_each_member's_sign": {"agree": 24, "disagree": 0, "too_close_to_tell": 1}, "on_each_pair's_order": {"agree": 284, "disagree": 6, "too_close_to_tell": 10}, "mean_difference": -0.0292, "mean_absolute_difference_as_percent_of_the_mean_size": 15.8, "mean_absolute_difference_in_changes_between_members_as_percent_of_their_mean_size": 13.3}, "optB86b-vdW against r²SCAN": {"on_each_member's_sign": {"agree": 24, "disagree": 0, "too_close_to_tell": 1}, "on_each_pair's_order": {"agree": 281, "disagree": 6, "too_close_to_tell": 13}, "mean_difference": -0.084, "mean_absolute_difference_as_percent_of_the_mean_size": 22.5, "mean_absolute_difference_in_changes_between_members_as_percent_of_their_mean_size": 20.4}}}, {"quantity": "the migration barrier of the guest and a vacancy as a pair, along the easiest direction, in eV", "methods_and_checks": ["Calculated in the DFT code at 0 K, at r²SCAN's structures, which began from a learned potential's search. The other methods are single points. In metals, solutes' activation energies by vacancies were on average 6% off the measured ones, and their differences 74%. That misses our mark for the differences."], "members": [{"member": "Li", "r²SCAN": 0.8, "PBEsol": 0.67, "RPBE": 0.65, "optB86b-vdW": 0.62}, {"member": "Be", "r²SCAN": 0.59, "PBEsol": 0.52, "RPBE": 0.47, "optB86b-vdW": 0.43}, {"member": "Na", "r²SCAN": 0.73, "PBEsol": 0.6, "RPBE": 0.57, "optB86b-vdW": 0.52}, {"member": "Al (the host's own)", "r²SCAN": 0.78, "PBEsol": 0.64, "RPBE": 0.61, "optB86b-vdW": 0.57}, {"member": "Si", "r²SCAN": 0.7, "PBEsol": 0.59, "RPBE": 0.55, "optB86b-vdW": 0.51}, {"member": "K", "note": "In r²SCAN the guest binds a vacancy by more than one costs, so in equilibrium most guests would be paired, and its activation energy with equilibrium vacancies counts from the pair. Clusters with more vacancies weren't tried. Its own record lists a doubt.", "r²SCAN": 1.0, "PBEsol": 0.83, "RPBE": 0.86, "optB86b-vdW": 0.79}, {"member": "Ca", "r²SCAN": 0.72, "PBEsol": 0.58, "RPBE": 0.57, "optB86b-vdW": 0.51}, {"member": "Ti", "r²SCAN": 1.7, "PBEsol": 1.55, "RPBE": 1.45, "optB86b-vdW": 1.5}, {"member": "Fe", "r²SCAN": 1.32, "PBEsol": 1.36, "RPBE": 1.17, "optB86b-vdW": 1.26}, {"member": "Co", "r²SCAN": 1.32, "PBEsol": 1.42, "RPBE": 1.28, "optB86b-vdW": 1.33}, {"member": "Ni", "r²SCAN": 1.0, "PBEsol": 0.88, "RPBE": 0.81, "optB86b-vdW": 0.8}, {"member": "Cu", "r²SCAN": 0.65, "PBEsol": 0.59, "RPBE": 0.51, "optB86b-vdW": 0.51}, {"member": "Ga", "r²SCAN": 0.78, "PBEsol": 0.64, "RPBE": 0.61, "optB86b-vdW": 0.57}, {"member": "Y", "r²SCAN": 0.64, "PBEsol": 0.48, "RPBE": 0.48, "optB86b-vdW": 0.41}, {"member": "Mo", "r²SCAN": 2.5, "PBEsol": 2.3, "RPBE": 2.18, "optB86b-vdW": 2.23}, {"member": "Ru", "r²SCAN": 2.12, "PBEsol": 1.95, "RPBE": 1.8, "optB86b-vdW": 1.84}, {"member": "Rh", "r²SCAN": 1.55, "PBEsol": 1.43, "RPBE": 1.29, "optB86b-vdW": 1.31}, {"member": "Ag", "r²SCAN": 0.76, "PBEsol": 0.59, "RPBE": 0.6, "optB86b-vdW": 0.53}, {"member": "Cd", "r²SCAN": 0.78, "PBEsol": 0.64, "RPBE": 0.62, "optB86b-vdW": 0.57}, {"member": "Sb", "r²SCAN": 0.82, "PBEsol": 0.65, "RPBE": 0.63, "optB86b-vdW": 0.58}, {"member": "La", "r²SCAN": 0.82, "PBEsol": 0.65, "RPBE": 0.65, "optB86b-vdW": 0.6}, {"member": "Hf", "r²SCAN": 1.55, "PBEsol": 1.42, "RPBE": 1.33, "optB86b-vdW": 1.38}, {"member": "W", "r²SCAN": 2.76, "PBEsol": 2.49, "RPBE": 2.38, "optB86b-vdW": 2.42}, {"member": "Os", "r²SCAN": 2.38, "PBEsol": 2.11, "RPBE": 1.95, "optB86b-vdW": 1.96}, {"member": "Ir", "r²SCAN": 1.79, "PBEsol": 1.6, "RPBE": 1.44, "optB86b-vdW": 1.45}, {"member": "Bi", "r²SCAN": 0.83, "PBEsol": 0.67, "RPBE": 0.64, "optB86b-vdW": 0.59}], "agreement": {"margin": 0.05, "all methods": {"on_each_member's_sign": {"agree": 26, "disagree": 0}, "on_each_pair's_order": {"agree": 263, "disagree": 0, "too_close_to_tell": 62}}, "PBEsol against r²SCAN": {"on_each_member's_sign": {"agree": 26, "disagree": 0}, "on_each_pair's_order": {"agree": 271, "disagree": 0, "too_close_to_tell": 54}, "mean_difference": -0.136, "mean_absolute_difference_as_percent_of_the_mean_size": 12.2, "mean_absolute_difference_in_changes_between_members_as_percent_of_their_mean_size": 11.3}, "RPBE against r²SCAN": {"on_each_member's_sign": {"agree": 26, "disagree": 0}, "on_each_pair's_order": {"agree": 275, "disagree": 0, "too_close_to_tell": 50}, "mean_difference": -0.203, "mean_absolute_difference_as_percent_of_the_mean_size": 16.9, "mean_absolute_difference_in_changes_between_members_as_percent_of_their_mean_size": 13.9}, "optB86b-vdW against r²SCAN": {"on_each_member's_sign": {"agree": 26, "disagree": 0}, "on_each_pair's_order": {"agree": 277, "disagree": 0, "too_close_to_tell": 48}, "mean_difference": -0.215, "mean_absolute_difference_as_percent_of_the_mean_size": 17.9, "mean_absolute_difference_in_changes_between_members_as_percent_of_their_mean_size": 12.5}}}, {"quantity": "the activation energy with equilibrium vacancies, in eV", "methods_and_checks": ["Calculated in the DFT code at 0 K, at r²SCAN's structures, which began from a learned potential's search. The other methods are single points. In metals, solutes' activation energies by vacancies were on average 6% off the measured ones, and their differences 74%. That misses our mark for the differences."], "members": [{"member": "Li", "r²SCAN": 1.53, "PBEsol": 1.4, "RPBE": 1.23, "optB86b-vdW": 1.18}, {"member": "Be", "r²SCAN": 1.33, "PBEsol": 1.23, "RPBE": 1.04, "optB86b-vdW": 0.99}, {"member": "Na", "r²SCAN": 1.32, "PBEsol": 1.22, "RPBE": 1.04, "optB86b-vdW": 1.01}, {"member": "Al (the host's own)", "r²SCAN": 1.51, "PBEsol": 1.33, "RPBE": 1.16, "optB86b-vdW": 1.09}, {"member": "Si", "r²SCAN": 1.35, "PBEsol": 1.22, "RPBE": 1.03, "optB86b-vdW": 0.96}, {"member": "K", "note": "In r²SCAN the guest binds a vacancy by more than one costs, so in equilibrium most guests would be paired, and its activation energy with equilibrium vacancies counts from the pair. Clusters with more vacancies weren't tried. Its own record lists a doubt.", "r²SCAN": 1.0, "PBEsol": 0.83, "RPBE": 0.86, "optB86b-vdW": 0.79}, {"member": "Ca", "r²SCAN": 1.16, "PBEsol": 1.08, "RPBE": 0.88, "optB86b-vdW": 0.86}, {"member": "Ti", "r²SCAN": 2.35, "PBEsol": 2.17, "RPBE": 1.93, "optB86b-vdW": 1.96}, {"member": "Fe", "r²SCAN": 2.06, "PBEsol": 2.05, "RPBE": 1.73, "optB86b-vdW": 1.79}, {"member": "Co", "r²SCAN": 2.07, "PBEsol": 2.1, "RPBE": 1.84, "optB86b-vdW": 1.87}, {"member": "Ni", "r²SCAN": 1.75, "PBEsol": 1.62, "RPBE": 1.41, "optB86b-vdW": 1.38}, {"member": "Cu", "r²SCAN": 1.38, "PBEsol": 1.31, "RPBE": 1.09, "optB86b-vdW": 1.08}, {"member": "Ga", "r²SCAN": 1.42, "PBEsol": 1.26, "RPBE": 1.08, "optB86b-vdW": 1.02}, {"member": "Y", "r²SCAN": 1.15, "PBEsol": 1.05, "RPBE": 0.88, "optB86b-vdW": 0.83}, {"member": "Mo", "r²SCAN": 3.18, "PBEsol": 2.96, "RPBE": 2.7, "optB86b-vdW": 2.73}, {"member": "Ru", "r²SCAN": 2.86, "PBEsol": 2.68, "RPBE": 2.4, "optB86b-vdW": 2.42}, {"member": "Rh", "r²SCAN": 2.26, "PBEsol": 2.13, "RPBE": 1.86, "optB86b-vdW": 1.87}, {"member": "Ag", "r²SCAN": 1.4, "PBEsol": 1.24, "RPBE": 1.1, "optB86b-vdW": 1.04}, {"member": "Cd", "r²SCAN": 1.34, "PBEsol": 1.22, "RPBE": 1.02, "optB86b-vdW": 0.99}, {"member": "Sb", "r²SCAN": 1.17, "PBEsol": 1.03, "RPBE": 0.85, "optB86b-vdW": 0.77}, {"member": "La", "r²SCAN": 0.84, "PBEsol": 0.75, "RPBE": 0.65, "optB86b-vdW": 0.6}, {"member": "Hf", "r²SCAN": 2.16, "PBEsol": 2.01, "RPBE": 1.78, "optB86b-vdW": 1.81}, {"member": "W", "r²SCAN": 3.43, "PBEsol": 3.15, "RPBE": 2.9, "optB86b-vdW": 2.91}, {"member": "Os", "r²SCAN": 3.14, "PBEsol": 2.85, "RPBE": 2.55, "optB86b-vdW": 2.53}, {"member": "Ir", "r²SCAN": 2.45, "PBEsol": 2.25, "RPBE": 1.95, "optB86b-vdW": 1.94}, {"member": "Bi", "r²SCAN": 1.03, "PBEsol": 0.91, "RPBE": 0.74, "optB86b-vdW": 0.66}], "agreement": {"margin": 0.05, "all methods": {"on_each_member's_sign": {"agree": 26, "disagree": 0}, "on_each_pair's_order": {"agree": 287, "disagree": 2, "too_close_to_tell": 36}}, "PBEsol against r²SCAN": {"on_each_member's_sign": {"agree": 26, "disagree": 0}, "on_each_pair's_order": {"agree": 293, "disagree": 1, "too_close_to_tell": 31}, "mean_difference": -0.138, "mean_absolute_difference_as_percent_of_the_mean_size": 7.8, "mean_absolute_difference_in_changes_between_members_as_percent_of_their_mean_size": 9.4}, "RPBE against r²SCAN": {"on_each_member's_sign": {"agree": 26, "disagree": 0}, "on_each_pair's_order": {"agree": 294, "disagree": 1, "too_close_to_tell": 30}, "mean_difference": -0.344, "mean_absolute_difference_as_percent_of_the_mean_size": 19.2, "mean_absolute_difference_in_changes_between_members_as_percent_of_their_mean_size": 14.0}, "optB86b-vdW against r²SCAN": {"on_each_member's_sign": {"agree": 26, "disagree": 0}, "on_each_pair's_order": {"agree": 291, "disagree": 1, "too_close_to_tell": 33}, "mean_difference": -0.368, "mean_absolute_difference_as_percent_of_the_mean_size": 20.5, "mean_absolute_difference_in_changes_between_members_as_percent_of_their_mean_size": 12.6}}}, {"quantity": "the binding energy of the lowest pair of the guest and a vacancy, positive where they attract, in eV", "methods_and_checks": ["Calculated in the DFT code at 0 K, at r²SCAN's structures, which began from a learned potential's search. The other methods are single points. In metals, solutes' activation energies by vacancies were on average 6% off the measured ones, and their differences 74%. That misses our mark for the differences."], "members": [{"member": "Li", "r²SCAN": 0.0, "PBEsol": -0.03, "RPBE": -0.04, "optB86b-vdW": -0.04}, {"member": "Be", "r²SCAN": -0.01, "PBEsol": -0.02, "RPBE": -0.03, "optB86b-vdW": -0.03}, {"member": "Na", "r²SCAN": 0.14, "PBEsol": 0.08, "RPBE": 0.08, "optB86b-vdW": 0.03}, {"member": "Si", "r²SCAN": 0.08, "PBEsol": 0.06, "RPBE": 0.06, "optB86b-vdW": 0.07}, {"member": "K", "note": "In r²SCAN the guest binds a vacancy by more than one costs, so in equilibrium most guests would be paired, and its activation energy with equilibrium vacancies counts from the pair. Clusters with more vacancies weren't tried. Its own record lists a doubt.", "r²SCAN": 0.86, "PBEsol": 0.7, "RPBE": 0.79, "optB86b-vdW": 0.73}, {"member": "Ca", "r²SCAN": 0.29, "PBEsol": 0.2, "RPBE": 0.23, "optB86b-vdW": 0.17}, {"member": "Ti", "r²SCAN": 0.09, "PBEsol": 0.07, "RPBE": 0.06, "optB86b-vdW": 0.06}, {"member": "Fe", "r²SCAN": 0.0, "PBEsol": 0.01, "RPBE": -0.02, "optB86b-vdW": -0.01}, {"member": "Co", "r²SCAN": -0.02, "PBEsol": 0.01, "RPBE": -0.01, "optB86b-vdW": -0.01}, {"member": "Ni", "r²SCAN": -0.02, "PBEsol": -0.05, "RPBE": -0.05, "optB86b-vdW": -0.06}, {"member": "Cu", "r²SCAN": 0.01, "PBEsol": -0.03, "RPBE": -0.03, "optB86b-vdW": -0.05}, {"member": "Ga", "r²SCAN": 0.1, "PBEsol": 0.07, "RPBE": 0.08, "optB86b-vdW": 0.07}, {"member": "Y", "r²SCAN": 0.22, "PBEsol": 0.12, "RPBE": 0.14, "optB86b-vdW": 0.11}, {"member": "Mo", "r²SCAN": 0.05, "PBEsol": 0.03, "RPBE": 0.02, "optB86b-vdW": 0.02}, {"member": "Ru", "r²SCAN": -0.01, "PBEsol": -0.04, "RPBE": -0.06, "optB86b-vdW": -0.06}, {"member": "Rh", "r²SCAN": 0.02, "PBEsol": -0.01, "RPBE": -0.03, "optB86b-vdW": -0.04}, {"member": "Ag", "r²SCAN": 0.1, "PBEsol": 0.04, "RPBE": 0.04, "optB86b-vdW": 0.01}, {"member": "Cd", "r²SCAN": 0.18, "PBEsol": 0.12, "RPBE": 0.14, "optB86b-vdW": 0.1}, {"member": "Sb", "r²SCAN": 0.38, "PBEsol": 0.31, "RPBE": 0.32, "optB86b-vdW": 0.33}, {"member": "La", "r²SCAN": 0.72, "PBEsol": 0.6, "RPBE": 0.63, "optB86b-vdW": 0.62}, {"member": "Hf", "r²SCAN": 0.12, "PBEsol": 0.1, "RPBE": 0.09, "optB86b-vdW": 0.09}, {"member": "W", "r²SCAN": 0.06, "PBEsol": 0.04, "RPBE": 0.03, "optB86b-vdW": 0.03}, {"member": "Os", "r²SCAN": -0.03, "PBEsol": -0.05, "RPBE": -0.05, "optB86b-vdW": -0.05}, {"member": "Ir", "r²SCAN": 0.08, "PBEsol": 0.04, "RPBE": 0.03, "optB86b-vdW": 0.02}, {"member": "Bi", "r²SCAN": 0.53, "PBEsol": 0.45, "RPBE": 0.45, "optB86b-vdW": 0.45}], "agreement": {"margin": 0.05, "all methods": {"on_each_member's_sign": {"agree": 11, "disagree": 0, "too_close_to_tell": 14}, "on_each_pair's_order": {"agree": 196, "disagree": 0, "too_close_to_tell": 104}}, "PBEsol against r²SCAN": {"on_each_member's_sign": {"agree": 12, "disagree": 0, "too_close_to_tell": 13}, "on_each_pair's_order": {"agree": 203, "disagree": 0, "too_close_to_tell": 97}, "mean_difference": -0.0448, "mean_absolute_difference_as_percent_of_the_mean_size": 29.1, "mean_absolute_difference_in_changes_between_members_as_percent_of_their_mean_size": 19.7}, "RPBE against r²SCAN": {"on_each_member's_sign": {"agree": 12, "disagree": 0, "too_close_to_tell": 13}, "on_each_pair's_order": {"agree": 214, "disagree": 0, "too_close_to_tell": 86}, "mean_difference": -0.0428, "mean_absolute_difference_as_percent_of_the_mean_size": 26.5, "mean_absolute_difference_in_changes_between_members_as_percent_of_their_mean_size": 11.8}, "optB86b-vdW against r²SCAN": {"on_each_member's_sign": {"agree": 11, "disagree": 0, "too_close_to_tell": 14}, "on_each_pair's_order": {"agree": 200, "disagree": 0, "too_close_to_tell": 100}, "mean_difference": -0.0552, "mean_absolute_difference_as_percent_of_the_mean_size": 34.0, "mean_absolute_difference_in_changes_between_members_as_percent_of_their_mean_size": 19.2}}}]}